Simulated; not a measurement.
{"formula": "C10H12ClNO3", "space_group": "P2_1", "property": "Bader charges", "method": {"name": "r²SCAN+rVV10, with Bader's analysis of the density", "program": "our DFT code", "known_error": "In our tests on over 100 crystals, our DFT code's and VASP's mean charges of an element differed by 0.01 e in the median, and by about 0.3 e at most, in perchlorates, where our DFT code's match a calculation with all the electrons."}, "notes": ["Sites are numbered by element in the order of the structure's list, and are given only where an element's atoms differ by 0.05 e or more.", "A Bader charge is not an oxidation state: in a salt it's usually smaller, and in an alloy it also counts how the atoms share the space.", "Our own script averages the atoms' charges, and gives any maximum of the density on a bond between two like atoms of a non-metal or metalloid to those atoms.", "The remaining notes are on the crystal's structure and ground state.", "In a crystal of molecules, the gap in r²SCAN+rVV10 was typically 35 to 45% narrower than by G₀W₀ in our tests."], "values": {"mean_charges_e": {"C": 0.33, "H": 0.15, "O": -1.17, "N": -1.32, "Cl": -0.24}, "charges_of_unlike_sites_e": {"C1": 0.0, "C2": -0.02, "C3": 0.49, "C4": 0.54, "C5": 0.58, "C6": -0.04, "C7": 0.48, "C8": 0.52, "C9": 0.02, "C10": 0.68, "H1": 0.03, "H2": 0.01, "H3": 0.09, "H4": 0.04, "H5": 0.12, "H6": 0.03, "H7": 0.04, "H8": 0.63, "H9": 0.03, "H10": 0.62, "H11": 0.02, "H12": 0.13, "O1": -1.21, "O2": -1.09, "O3": -1.2}, "mean_basin_volumes_Å3": {"C": 8.5, "H": 5.7, "O": 15.4, "N": 13.5, "Cl": 29.8}}, "structure": {"cell": {"a": 7.098, "b": 7.343, "c": 9.437, "beta": 95.55}, "sites": [["C", "2a", 0.0717, 0, 0.3965], ["C", "2a", 0.1083, 0.6723, 0.8102], ["C", "2a", 0.1177, 0.5506, 0.6784], ["C", "2a", 0.1183, 0.0437, 0.5386], ["C", "2a", 0.1427, 0.5388, 0.9351], ["C", "2a", 0.2072, 0.9081, 0.3255], ["C", "2a", 0.2814, 0.4063, 0.8763], ["C", "2a", 0.2883, 0.2207, 0.945], ["C", "2a", 0.3825, 0.8688, 0.396], ["C", "2a", 0.4134, 0.9228, 0.5375], ["H", "2a", 0.025, 0.2466, 0.1904], ["H", "2a", 0.0125, 0.4635, 0.9499], ["H", "2a", 0.0188, 0.1134, 0.6001], ["H", "2a", 0.1451, 0.1634, 0.9337], ["H", "2a", 0.1763, 0.8636, 0.2161], ["H", "2a", 0.2037, 0.6137, 0.6012], ["H", "2a", 0.2235, 0.7717, 0.8183], ["H", "2a", 0.3429, 0.6199, 0.0806], ["H", "2a", 0.3361, 0.235, 0.0582], ["H", "2a", 0.3637, 0.0708, 0.786], ["H", "2a", 0.4244, 0.4665, 0.8843], ["H", "2a", 0.493, 0.8009, 0.3449], ["O", "2a", 0.2036, 0.6203, 0.0663], ["O", "2a", 0.2104, 0.3847, 0.7305], ["O", "2a", 0.416, 0.101, 0.8845], ["N", "2a", 0.2873, 0.0058, 0.6084], ["Cl", "2a", 0.3687, 0.3785, 0.3678]], "relaxed_in": "r²SCAN+rVV10", "starting_structure": "a measured one from the Crystallography Open Database"}, "ground_state": {"method": "r²SCAN+rVV10", "program": "our DFT code", "energy_above_hull_meV_per_atom": 264, "magnetic_order": "none"}, "run_times": {"this_property": ["Our DFT code, r²SCAN+rVV10 single point with Bader charges (54 atoms, 90 k-points): 24 s on 16 vCPUs (AMD EPYC)."]}}